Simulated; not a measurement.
{"formula": "K3NaCu2P2", "space_group": "Pm", "property": "electric field gradients and quadrupole couplings", "method": {"name": "r²SCAN", "program": "dft", "known_error": "In our tests on 74 crystals, 83 quadrupole couplings of various elements lay typically 10% from the measured ones, and within 25% four times in five, though small ones can be far off."}, "notes": ["The gradients are for atoms at rest. Vzz is the tensor's principal value of largest size. A coupling is the size of eQVzz/h, for the isotope's tabulated quadrupole moment Q (Stone, IAEA, INDC(NDS)-0833, 2021). A site's number counts its element's sites in the structure's order.", "The remaining notes are on the crystal's structure and ground state.", "The gap in r²SCAN is typically 20 to 30% too narrow, by our tests."], "caution": "Some of these results are doubtful; see the notes after them.", "values": {"sites": {"K1": {"Vzz_1e21_V_per_m2": -1.26, "asymmetry": 0.95, "isotope": "39K", "quadrupole_coupling_size_MHz": 1.84, "highest_NQR_line_MHz": 1.05}, "K2": {"Vzz_1e21_V_per_m2": -0.95, "asymmetry": 0.49, "isotope": "39K", "quadrupole_coupling_size_MHz": 1.39, "highest_NQR_line_MHz": 0.724}, "K3": {"Vzz_1e21_V_per_m2": -1.81, "asymmetry": 0.04, "isotope": "39K", "quadrupole_coupling_size_MHz": 2.65, "highest_NQR_line_MHz": 1.32}, "Na": {"Vzz_1e21_V_per_m2": 0.88, "asymmetry": 0.5, "isotope": "23Na", "quadrupole_coupling_size_MHz": 2.22, "highest_NQR_line_MHz": 1.16}, "Cu": {"Vzz_1e21_V_per_m2": -9.97, "asymmetry": 0.1, "Vzz_axis": "towards a neighbouring P", "isotope": "63Cu", "quadrupole_coupling_size_MHz": 53.0, "highest_NQR_line_MHz": 26.6}, "P1": {"Vzz_1e21_V_per_m2": 1.19, "asymmetry": 0.52}, "P2": {"Vzz_1e21_V_per_m2": 2.09, "asymmetry": 0.45}}}, "structure": {"cell": {"a": 5.987, "b": 5.509, "c": 6.172, "beta": 104.57}, "sites": [["K", "1a", 0, 0, 0], ["K", "1a", 0.3521, 0, 0.6761], ["K", "1b", 0.0824, 0.5, 0.3745], ["Na", "1b", 0.7089, 0.5, 0.6783], ["Cu", "2c", 0.5503, 0.2462, 0.2019], ["P", "1a", 0.78, 0, 0.4471], ["P", "1b", 0.3443, 0.5, 0.9498]], "relaxed_in": "r²SCAN", "starting_structure": "a calculated one from the Open Quantum Materials Database"}, "ground_state": {"method": "r²SCAN", "program": "dft", "energy_above_hull_meV_per_atom": 18, "magnetic_order": "none"}, "notes_on_the_results": {"notes": ["Among the atoms of Cu, Vzz lies along 2 different directions.", "By Löwdin's projections, Cu's d orbitals hold 9.79 electrons, and dxy + dx²−y² − (dxz + dyz)/2 − dz² is +0.15, with z along the axis of Vzz. These counts move charge from anions to cations, so they compare only between sites with like neighbours, and to about 0.03 electron. A positive imbalance makes Vzz more positive, but uneven p orbitals, which aren't counted, often outweigh it.", "Where the asymmetry is near 1, Vzz's sign and axis say little."]}, "run_times": {"this_property": ["r²SCAN single point with electric field gradients (8 atoms, 200 k-points): 32 s on 4 vCPUs (Intel Xeon).", "r²SCAN single point (8 atoms, 200 k-points): 24 s on 4 vCPUs (Intel Xeon).", "Together these used 3.7 vCPU-minutes."]}}